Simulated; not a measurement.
{"formula": "Tl4SF2", "space_group": "Cmcm", "property": "Bader charges", "method": {"name": "r²SCAN+rVV10, with Bader's analysis of the density", "program": "our DFT code", "known_error": "In our tests on over 100 crystals, our DFT code's and VASP's mean charges of an element differed by 0.01 e in the median, and by about 0.3 e at most, in perchlorates, where our DFT code's match a calculation with all the electrons."}, "notes": ["Sites are numbered by element in the order of the structure's list, and are given only where an element's atoms differ by 0.05 e or more.", "A Bader charge is not an oxidation state: in a salt it's usually smaller, and in an alloy it also counts how the atoms share the space.", "Our own script averages the atoms' charges, and gives any maximum of the density on a bond between two like atoms of a non-metal or metalloid to those atoms.", "The values leave out spin–orbit coupling.", "The remaining notes are on the crystal's structure and ground state.", "Without spin–orbit coupling, a narrow gap in r²SCAN+rVV10 of a compound of Sb, Te, Hg or Tl can be too wide as well as too narrow.", "With spin–orbit coupling a gap in r²SCAN+rVV10 is usually too narrow, so it needn't be nearer the real one than the gap without."], "structure": {"cell": {"a": 4.054, "b": 12.714, "c": 13.16}, "sites": [["Tl", "4a", 0, 0, 0], ["Tl", "4c", 0, 0.4289, 0.25], ["Tl", "8f", 0, 0.2724, 0.6241], ["S", "4c", 0, 0.0878, 0.25], ["F", "8f", 0, 0.366, 0.0408]], "relaxed_in": "r²SCAN+rVV10", "starting_structure": "a calculated one from the Alexandria database"}, "values": {"mean_charges_e": {"Tl": 0.66, "S": -1.01, "F": -0.82}, "charges_of_unlike_sites_e": {"Tl1": 0.74, "Tl2": 0.56, "Tl3": 0.67}, "mean_basin_volumes_Å3": {"Tl": 28.1, "S": 28.6, "F": 14.3}}, "ground_state": {"method": "r²SCAN+rVV10", "program": "our DFT code", "energy_above_hull_meV_per_atom": 68, "magnetic_order": "none"}, "run_times": {"this_property": ["Our DFT code, r²SCAN+rVV10 single point with Bader charges (14 atoms, 108 k-points): 51 s on 4 vCPUs (Intel Xeon)."]}}